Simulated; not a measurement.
{"formula": "FeRh2Zn", "space_group": "P4/mmm", "property": "relaxed structure and formation energy", "method": {"name": "r²SCAN", "program": "dft", "known_error": "On magnetic metals in our tests, it missed measured formation enthalpies by 0.08 eV per atom and volumes by 2% on average. Its competing phases and elements may have used any of our builds. Put on one zero, their energies agreed within 0.13 meV per atom in nine of ten, but about one magnetic run in fifty ended in another state."}, "notes": ["A learned potential took the relaxation's first steps, and DFT finished it. No distortion of lower symmetry was looked for, except any that an order of spins or orbitals brings, so the crystal may be unstable against one.", "The hull is built from a list of measured and predicted phases of these elements, in the same method. Most of those were relaxed by a learned potential and then loosely by DFT, which in a few left the potential's cell as it was.", "In our tests the cohesive energies of 22 transition metals missed by 0.4 eV per atom on average, and a compound carries its elements' errors in proportion.", "The states at the Fermi level are averaged over about 0.1 eV.", "The formation energy is relative to ferromagnetic bcc Fe, fcc Rh and hcp Zn.", "r²SCAN puts the magnetic metals Cr, Fe and Co too low in energy beside many of their compounds, so one that has been made can seem unstable, most of all where that element is among its competing phases. In our tests, the formation energies of CoSb, Co₂P, Zr₂Co, HfCo₂, FeGe, FeSi and Cr₃Si lay about 0.1 to 0.2 eV per atom above measured ones, but those of Pt's alloys with Cr or Fe (CrPt₃, FePt, FePt₃ and Fe₃Pt) lay about as far below.", "r²SCAN can give a metal moments that are too large, or that the real one lacks, and can choose the wrong order."], "values": {"formation_energy_eV_per_atom": -0.355, "energy_above_hull_meV_per_atom": 43, "cohesive_energy_eV_per_atom": 4.61, "band_gap_eV": 0.0, "states_at_fermi_level_per_eV_per_atom": 0.35, "unenhanced_sommerfeld_coefficient_mJ_per_K2_per_mol_of_atoms": 0.83, "density_g_per_cm3": 10.25, "volume_Å3_per_atom": 13.24, "magnetic_order": "antiferromagnetic", "kind_of_order_is_decided_in_this_method": true, "net_moment_μB_per_formula_unit": 0.0, "dimensions_of_bonding": 3, "is_polar": false, "nearest_neighbours_Å": {"Fe–Rh": 2.58, "Rh–Zn": 2.58}, "neighbours": {"Fe": "8 Rh at 2.58 Å, 4 Zn at 2.96 Å and 2 Fe at 3.02 Å", "Rh": "4 Fe at 2.58 Å, 4 Zn at 2.58 Å and 6 Rh (4 at 2.96 and 2 at 3.02 Å)", "Zn": "8 Rh at 2.58 Å, 4 Fe at 2.96 Å and 2 Zn at 3.02 Å"}, "lowest_mixture_of_other_formulas": [{"formula": "Fe3Rh4Zn", "space_group": "R-3m", "share_of_atoms": 0.667, "formation_energy_eV_per_atom": -0.339, "structure_is_by_analogy": true}, {"formula": "RhZn", "space_group": "Pm-3m", "share_of_atoms": 0.333, "formation_energy_eV_per_atom": -0.436, "structure_is_from": "the Materials Project"}], "energy_above_that_mixture_meV_per_atom": 17}, "structure": {"cell": {"a": 4.189, "c": 3.018}, "sites": [["Fe", "1a", 0, 0, 0], ["Rh", "2e", 0, 0.5, 0.5], ["Zn", "1c", 0.5, 0.5, 0]], "relaxed_in": "r²SCAN", "before_relaxation": {"source": "a calculated one from the Open Quantum Materials Database", "space_group": "P4/mmm", "cell": {"a": 4.24, "c": 3.035}, "sites": [["Fe", "1a", 0, 0, 0], ["Rh", "2e", 0, 0.5, 0.5], ["Zn", "1c", 0.5, 0.5, 0]]}}, "notes_on_the_results": {"notes": ["The crystal lies 43 meV per atom above another structure of this formula, one from the Materials Project in space group Fm-3m. That structure has a formation energy of −0.398 eV per atom and 13.2 Å³ per atom, and is listed with 4 atoms in its primitive cell. On its own mesh of k-points, that structure's gap is zero in r²SCAN."]}, "run_times": {"relaxation_and_ground_state": ["The learned potential PET-OMat, first guess at the structure, which DFT may not use (4 atoms): 9 s on 4 vCPUs (AMD EPYC).", "r²SCAN single point, 14 runs: from 8 s (4 atoms, 784 k-points, light settings) to 51 s (16 atoms, 196 k-points, spin-polarised, light settings) on 4 vCPUs (Intel Xeon), summing to 5.0 min.", "r²SCAN single point, 2 runs (spin-polarised): 21 s (16 atoms, 256 k-points, light settings) and 22 s (8 atoms, 1,920 k-points) on 16 vCPUs (Intel Xeon).", "r²SCAN relaxation (4 atoms, 686 k-points, spin-polarised, 5 steps): 25 s on 4 vCPUs (Intel Xeon).", "r²SCAN relaxation, 3 runs (spin-polarised, 5 steps): from 6 s (8 atoms, 350 k-points) to 23 s (4 atoms, 3,872 k-points) on 16 vCPUs (Intel Xeon), summing to 48 s.", "r²SCAN single point with band energies (8 atoms, 1,920 k-points, bands at 213 k-points, spin-polarised): 25 s on 16 vCPUs (Intel Xeon).", "Together these used 53 vCPU-minutes."]}}